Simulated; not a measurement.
{"title": "Selective deposition: H₂ [hydrogen] on what MoF₆ [molybdenum hexafluoride] leaves on a disordered RuO₂ layer on Ru(0001), with 3.8 OH per nm² (a model of ruthenium's native oxide)", "notation": "A star marks what is bound to the surface. Where an atom is called the face's, it may be the fragment's.", "series": [{"series": "Selective deposition: H₂ [hydrogen] on what MoF₆ [molybdenum hexafluoride] leaves on each surface", "what_changes": "the surface"}, {"series": "Selective deposition: H₂ [hydrogen] on what each precursor leaves on a disordered RuO₂ layer on Ru(0001), with 3.8 OH per nm² (a model of ruthenium's native oxide)", "what_changes": "the precursor"}, {"series": "Selective deposition: each co-reactant on what MoF₆ [molybdenum hexafluoride] leaves on a disordered RuO₂ layer on Ru(0001), with 3.8 OH per nm² (a model of ruthenium's native oxide)", "what_changes": "the co-reactant"}], "method": {"slab": "The slab has 3 atomic layers of the metal, of which the lowest is held at the bulk's places, under 16 formula units of RuO₂ that a learned potential cooled from 1400 K. r²SCAN+rVV10 chose the places of three split water molecules, and then relaxed shaken forms and the potential's annealed ones, until 60 further shakes gained under 0.02 eV. It carries the product of the fastest first reaction that was found, O–H* + MoF₆ → O–MoF₅* + HF. For this record DFT relaxed all but the 25 held atoms of the slab's 137 (MoRu₉₁H₅O₃₅F₅), in a periodic cell of 13.49 by 13.49 Å at 120° (1.57 nm²) that is 30 Å high.", "dft": "Plane-wave PAW DFT, with a cutoff of 570 eV (around which the plane waves fade out), the single k-point (0.25, 0.25), Gaussian smearing of 0.2 eV and a dipole correction. Each gas is one molecule in a box, at the same cutoff. Structures were converged on r²SCAN+rVV10's own forces, to 0.03 eV/Å unless a doubt says otherwise, by our optimiser, in which a learned potential only chooses the next point. Each energy is then a single point with a search for lower electronic states, magnetic ones included. The values in optB88-vdW, rev-vdW-DF2 and RPBE are such single points on r²SCAN+rVV10's structures, and not those methods' own minima or saddles. RPBE has no dispersion term, so can put a state that dispersion binds, as it does a large adsorbed molecule, far too high.", "search_for_poses": "The bound state is the lowest unreacted one that the searches for reactions met, so only places near the reacting sites were tried.", "search_for_reactions": "The sorts of reaction were chosen by rule, from the molecule's groups and the face's sites. Each was searched with the potential PET-MAD (PET-MAD-S 1.6, learned from r²SCAN without spin), with D3(BJ) added, from many docked starts at a few sites of each kind, by climbing from half-made bonds and by driving them. DFT followed the likeliest paths of the likeliest sorts, going by their tops and by how firmly their products are held. A product is its own path's, and a lower one may lie at another site. A saddle has a negative curvature in DFT, and was followed down on both sides. No barrier was searched for between the gas, the bound state and a path's own start. A lower path, or another reaction altogether, may exist.", "warnings": "The optimiser's points go through the program's interface for dynamics, which can warn of a trajectory's energy whenever the search jumps to an unrelated structure. A real change of electronic state at a given structure shows against its single point, and is then listed as a doubt.", "states": "All of these are r²SCAN+rVV10's, unless a key names another method. An atom's number is its place in the cell, and a bonded neighbour is any atom within about 1.3 times the sum of the covalent radii, which at a saddle can be a mere contact. Energies count from the surface before the step, with any arriving gas far away. An imaginary wavenumber is from DFT's curvature along a direction that the optimiser's model gave, so its size is a lower limit. Atoms' moments are Hirshfeld's. Where a molecule has no bound empty level, its LUMO is a state of its box. A d band's centre is taken from 10 eV below the Fermi level to 5 eV above. The dipole is the whole cell's, and is positive where its positive end is on top. Lists of vibrations hold the other atoms still, and so can give a smaller imaginary one. Positions are those of the molecule and the atoms that hold it, with the vacuum along +z."}, "known_errors": ["This method's transition states missed our check against measurements: r²SCAN+rVV10 put 18 of 19, mostly of small molecules on silicon and metals, lower against the gas than experiments do, and was off by 0.38 eV on average (76% of their mean size, or 3.7 decades in a rate at 250 °C), and rev-vdW-DF2 by 0.30 eV (59%). A second check judged r²SCAN+rVV10's mean errors by pass marks that we fixed beforehand. Its measurements are mostly of small molecules, and its desorptions mostly of weakly bound ones, near 200 K. The 55 free-energy barriers to desorption from metals were 22% off, mostly too high, which passes, but is no better than guessing one value for all (rev-vdW-DF2 was 30% off, mostly too low, and misses). Without Au and Ag r²SCAN+rVV10's error is 32%, which would miss. The 31 on bare oxides and graphite were 18% off, which passes (rev-vdW-DF2 was 29% off, and misses). The 20 prefactors of desorption were 1.5 decades off, mostly too high, which only just passes, but is no better than guessing one value for all. The 16 free-energy barriers to a first reaction on metals were 26% off, mostly too low, which misses (rev-vdW-DF2 was 26% off, mostly too low, and misses). The 14 free-energy barriers to a layer's decomposition on metals were 51% off, mostly too high, which misses, and is no better than guessing one value for all (rev-vdW-DF2 was 50% off, and misses). The worst was four times too high, in a perfect layer that left its fragments no free site, and 3 more layers gave no value. The 10 chances that a precursor reacts at a collision were 4.2 decades off, too high in 8, which misses, and is no better than guessing one value for all (rev-vdW-DF2 was 4.0 decades off, too high in 8, and misses). About half of those references are our estimates from the dose that saturates a face, whereas the calculation is for its best site. The 12 chances that H₂ or CH₄ reacts at a collision with a metal were 1.6 decades off, too high in 12, which passes (rev-vdW-DF2 was 1.0 decades off, too high in 10, and passes). The 43 full layers' densities were 27% off, which misses. On metals the outcome was right for 42 of 43 molecules that react on heating, and 18 of 27 that leave whole, which misses. Another 5 of its slowest cases hadn't ended. No rate was checked for a precursor of Mo, Ru or Hf, on a native oxide, or for any precursor on a layer.", "In r²SCAN+rVV10, 39 bound states moved by 0.02 eV on average (1% of the binding), and by 0.2 eV at most. The tops of 34 fastest reactions moved by 0.11 eV (11% of the barrier): four were lower by 0.1 to 0.5 eV, and three were higher, the worst by 0.8 and 1.2 eV. Once a slower reaction's top fell by 0.5 eV, which made it the fastest. Both searches share their potentials and their rules for sites, so they can miss the same path.", "Outside the rates, energies are electronic ones, extrapolated to no smearing, with no zero-point, thermal or entropy terms and no spin–orbit coupling. They hold for this slab and coverage, and the slab's size wasn't varied for this case.", "The face is one ideal slab, without steps, defects or impurities other than any that its description names, and it carries one such molecule in each cell.", "These are calculated steps on ideal slabs, and no forecast of whether or where a film grows, even where the methods agree. A rule that we built on such steps called 22 of 50 published cases of selective deposition rightly (44%), where always saying “no selectivity” gets 25."], "doubts": ["The fragment is taken as given. By r²SCAN+rVV10 at 250 °C and 10 Pa it forms at 10^4.2 s⁻¹ for each site. That first reaction has doubts of its own."], "binding": {"value": {"quantity": "adsorption energy, which is negative where it binds. With its sign turned it's the barrier to desorption, if none lies in the way of adsorption", "eV": {"r²SCAN+rVV10": -0.16, "optB88-vdW": -0.15, "rev-vdW-DF2": -0.13, "RPBE": 0.16}, "agreement": "The slab's 3 methods with dispersion agree on the sign, and span 0.03 eV, or 19% of r²SCAN+rVV10's value. RPBE, without dispersion, has the opposite sign to r²SCAN+rVV10."}, "held_by": "no bond or hydrogen bond, going by distances", "shortest_distances_Å": {"its H to the face's Ru": 2.54}, "states": {"the surface alone": {"bonded_neighbours_Å": {"Ru85": "O99 1.95, O102 1.95, O92 2.04, O84 2.13, Ru54 2.57"}, "bader_charges_e": {"Ru85": 1.07}, "moments_muB": {"cell": -2.69, "Ru85": 0.27}, "work_function_eV": 6.22, "d_band_centres_from_the_fermi_level_eV": {"Ru85": -1.31}, "cell's_moment_by_method_muB": {"r²SCAN+rVV10": 2.7, "rev-vdW-DF2": 1.0, "optB88-vdW": 1.1, "RPBE": 1.2}, "dipole_e_Å": -0.83}, "the free molecule": {"bonded_neighbours_Å": {"H138": "H139 0.74", "H139": "H138 0.74"}, "bader_charges_e": {"H138": 0.0, "H139": 0.0}, "homo_lumo_gap_eV": {"r²SCAN+rVV10": 10.91}}, "the bound molecule": {"bonded_neighbours_Å": {"Ru85": "O99 1.94, O102 1.96, O92 2.04, O84 2.13, Ru54 2.60", "H138": "H139 0.75", "H139": "H138 0.75"}, "bader_charges_e": {"Ru85": 1.1, "H138": 0.02, "H139": 0.01, "sum over the atoms from the gas": 0.03}, "moments_muB": {"cell": -2.9, "Ru85": 0.58, "H138": 0.0, "H139": 0.0}, "work_function_eV": 6.14, "dipole_e_Å": -0.76}}, "vibrations": {"method": "r²SCAN+rVV10, harmonic, with imaginary wavenumbers written as negative", "moving_atoms": "H2", "zero_point_energy_less_the_reactants_eV": 0.08, "wavenumbers_per_cm": [4274, 494, 336, 248, 175, 165]}, "positions_Å": "Ru54 10.80 7.73 10.11; O84 8.39 7.64 12.17; Ru85 10.42 8.06 12.67; O92 10.71 9.90 11.83; O99 12.05 8.67 13.53; O102 10.09 6.51 13.81; H138 9.14 8.76 14.82; H139 9.74 9.22 14.82"}, "notes_on_the_binding": ["In optB88-vdW the atoms' moments differ much from r²SCAN+rVV10's in the surface alone and the bound molecule.", "In rev-vdW-DF2 the atoms' moments differ much from r²SCAN+rVV10's in the surface alone and the bound molecule.", "In RPBE the atoms' moments differ much from r²SCAN+rVV10's in the surface alone and the bound molecule."], "reactions": [{"sort": "transfer of its hydrogen to the fragment's F", "equation": "MoF₅* + H₂ → MoHF₄* + HF", "reacting_bonds": {"where_the_path's_search_began": "at the grafted Mo, with the molecule's hydrogen going straight to the F", "bonds_to_form": ["H139–F136", "Mo132–H138"], "bonds_to_break": ["H138–H139"], "bonds_free_to_break_or_stay": ["Ru76–F136", "Mo132–F136"]}, "outcome": "Two saddles were found on the path. The path gave no sound product, so that was searched for apart, with the potential, and relaxed by DFT.", "doubts": ["Some of these results are doubtful; see the notes after them."], "values": [{"quantity": "barrier, from the bound molecule to the highest saddle", "eV": {"r²SCAN+rVV10": 1.46, "optB88-vdW": 1.33, "rev-vdW-DF2": 1.24, "RPBE": 0.85}, "agreement": "The slab's 3 methods with dispersion span 0.22 eV, or 15% of r²SCAN+rVV10's value."}, {"quantity": "energy of the highest saddle, from the reactants apart", "eV": {"r²SCAN+rVV10": 1.3, "optB88-vdW": 1.18, "rev-vdW-DF2": 1.12, "RPBE": 1.0}, "agreement": "The slab's 3 methods with dispersion agree on the sign, and span 0.18 eV, or 14% of r²SCAN+rVV10's value. RPBE, without dispersion, has the same sign as r²SCAN+rVV10."}, {"quantity": "reaction energy with all the products on the surface, from the reactants apart", "eV": {"r²SCAN+rVV10": 1.25, "optB88-vdW": 1.15, "rev-vdW-DF2": 1.09, "RPBE": 0.93}, "agreement": "The slab's 3 methods with dispersion agree on the sign, and span 0.16 eV, or 13% of r²SCAN+rVV10's value. RPBE, without dispersion, has the same sign as r²SCAN+rVV10."}, {"quantity": "reaction energy with the by-product in the gas, from the reactants apart", "eV": {"r²SCAN+rVV10": 1.33, "optB88-vdW": 1.24, "rev-vdW-DF2": 1.13, "RPBE": 0.92}, "agreement": "The slab's 3 methods with dispersion agree on the sign, and span 0.20 eV, or 15% of r²SCAN+rVV10's value. RPBE, without dispersion, has the same sign as r²SCAN+rVV10."}], "notes": ["Where two minima follow each other on the path, the saddle between them wasn't located. They can differ in conformation or in bonding.", "In optB88-vdW the atoms' moments differ much from r²SCAN+rVV10's in the surface before the step, saddle 1, saddle 2, the path's end, the adsorbed complex, the surface after the step and the settled product.", "In rev-vdW-DF2 the atoms' moments differ much from r²SCAN+rVV10's in the surface before the step, saddle 1, saddle 2, the path's end, the adsorbed complex, the surface after the step and the settled product.", "In RPBE the atoms' moments differ much from r²SCAN+rVV10's in the surface before the step, saddle 1, saddle 2, the path's end, the adsorbed complex, the surface after the step and the settled product."], "states": [{"state": "the path's start", "is": "a minimum", "energy_eV": -0.1, "lengths_Å": {"H139–F136": 5.18, "Mo132–H138": 4.22, "H138–H139": 0.75, "Ru76–F136": 2.19, "Mo132–F136": 1.96}}, {"state": "intermediate 1", "is": "a minimum", "energy_eV": -0.09, "lengths_Å": {"H139–F136": 3.23, "Mo132–H138": 3.82, "H138–H139": 0.74, "Ru76–F136": 2.19, "Mo132–F136": 1.96}}, {"state": "saddle 1", "is": "a saddle", "energy_eV": 1.15, "lengths_Å": {"H139–F136": 1.86, "Mo132–H138": 2.19, "H138–H139": 0.76, "Ru76–F136": 1.96, "Mo132–F136": 3.27}, "angles_deg": {"H138–H139–F136": 170, "Ru76–F136–H139": 101, "Mo132–F136–H139": 42, "H139–H138–Mo132": 85, "F136–Mo132–H138": 53}, "imaginary_wavenumber_per_cm": 23, "bonded_neighbours_Å": {"Ru76": "O122 1.90, O101 1.96, O104 2.03, O95 2.14, F136 1.96, Ru65 2.68", "Mo132": "F135 1.82, F133 1.84, F137 1.88, F134 1.92, O123 1.82", "F136": "Ru76 1.96", "H138": "H139 0.76", "H139": "H138 0.76"}, "bader_charges_e": {"Ru76": 1.44, "Mo132": 2.83, "F136": -0.63, "H138": -0.04, "H139": 0.1}, "moments_muB": {"cell": -5.05, "Ru76": -0.69, "Mo132": -0.61, "F136": -0.03, "H138": 0.0, "H139": -0.01}, "work_function_eV": 6.21, "dipole_e_Å": -0.82, "other_bonds_since_the_reactants": "Ru109–F134 parted"}, {"state": "intermediate 2", "is": "a minimum", "energy_eV": 1.14, "lengths_Å": {"H139–F136": 1.81, "Mo132–H138": 2.13, "H138–H139": 0.77, "Ru76–F136": 1.96, "Mo132–F136": 3.42}, "other_bonds_since_the_reactants": "Ru109–F134 parted"}, {"state": "saddle 2", "is": "a saddle", "energy_eV": 1.3, "lengths_Å": {"H139–F136": 1.17, "Mo132–H138": 1.85, "H138–H139": 0.96, "Ru76–F136": 2.12, "Mo132–F136": 3.37}, "angles_deg": {"H138–H139–F136": 173, "Ru76–F136–H139": 108, "Mo132–F136–H139": 27, "H139–H138–Mo132": 112, "F136–Mo132–H138": 34}, "imaginary_wavenumber_per_cm": 377, "bonded_neighbours_Å": {"Ru76": "O122 1.89, O101 1.96, O104 2.03, O95 2.12, F136 2.12, Ru65 2.67", "Mo132": "O123 1.83, F135 1.84, F133 1.85, F137 1.87, F134 1.88, H138 1.85", "F136": "H139 1.17, Ru76 2.12", "H138": "H139 0.96, Mo132 1.85", "H139": "H138 0.96, F136 1.17"}, "bader_charges_e": {"Ru76": 1.33, "Mo132": 2.89, "F136": -0.66, "H138": -0.36, "H139": 0.51}, "moments_muB": {"cell": -3.67, "Ru76": -0.65, "Mo132": 0.31, "F136": -0.01, "H138": 0.0, "H139": 0.0}, "work_function_eV": 6.23, "dipole_e_Å": -0.84, "other_bonds_since_the_reactants": "Ru109–F134 parted"}, {"state": "the path's end", "is": "a minimum", "energy_eV": 1.25, "lengths_Å": {"H139–F136": 1.01, "Mo132–H138": 1.77, "H138–H139": 1.18, "Ru76–F136": 2.26, "Mo132–F136": 3.48}, "bonded_neighbours_Å": {"Ru76": "O122 1.89, O101 1.97, O104 2.03, O95 2.11, F136 2.26, Ru65 2.66", "Mo132": "H138 1.77, O123 1.83, F135 1.84, F137 1.85, F133 1.86, F134 1.87", "F136": "H139 1.01, Ru76 2.26", "H138": "Mo132 1.77", "H139": "F136 1.01"}, "bader_charges_e": {"Ru76": 1.28, "Mo132": 2.9, "F136": -0.7, "H138": -0.36, "H139": 0.64}, "moments_muB": {"cell": -3.78, "Ru76": -0.69, "Mo132": 0.02, "F136": -0.01, "H138": 0.0, "H139": 0.0}, "work_function_eV": 6.14, "dipole_e_Å": -0.76, "other_bonds_since_the_reactants": "Ru109–F134 parted"}, {"state": "the leaving gas", "is": "a molecule of HF", "lengths_Å": {"H139–F136": 0.92}, "bonded_neighbours_Å": {"F136": "H139 0.92", "H139": "F136 0.92"}, "bader_charges_e": {"F136": -0.72, "H139": 0.72}, "homo_lumo_gap_eV": {"r²SCAN+rVV10": 9.74}}, {"state": "the settled product", "bonded_neighbours_Å": {"Ru76": "O122 1.89, O101 1.96, O104 2.04, O95 2.12, F136 2.19, Ru65 2.67", "Mo132": "H138 1.71, O123 1.81, F135 1.83, F137 1.84, F133 1.88, F136 2.03", "F136": "Mo132 2.03, Ru76 2.19", "H138": "Mo132 1.71"}, "bader_charges_e": {"Ru76": 1.3, "Mo132": 2.76, "F136": -0.68, "H138": -0.19}, "moments_muB": {"cell": -2.91, "Ru76": -0.6, "Mo132": 0.01, "F136": -0.01, "H138": 0.0}, "work_function_eV": 5.94, "dipole_e_Å": -0.58}], "vibrations_at_its_top": {"method": "r²SCAN+rVV10, harmonic, with imaginary wavenumbers written as negative", "moving_atoms": "H2F", "zero_point_energy_less_the_reactants_eV": 0.12, "wavenumbers_per_cm": [1912, 1591, 1180, 966, 704, 511, 198, 176, -315]}, "positions_Å": {"saddle 2": "Ru65 1.24 10.02 10.17; Ru76 1.70 9.43 12.73; O95 2.61 10.79 11.37; O101 1.30 7.86 13.83; O104 2.97 8.00 12.06; O122 0.65 10.57 13.82; O123 4.23 7.03 14.47; Mo132 4.60 7.72 16.12; F133 4.27 8.77 17.61; F134 5.59 9.13 15.39; F135 6.04 6.91 16.93; F136 3.20 10.03 14.10; F137 3.36 6.51 16.82; H138 3.06 8.68 15.73; H139 3.19 9.29 15.01", "the settled product": "Ru65 1.25 10.02 10.18; Ru76 1.71 9.43 12.74; O95 2.61 10.78 11.38; O101 1.28 7.84 13.81; O104 2.97 7.98 12.06; O122 0.69 10.58 13.83; O123 4.33 7.02 14.45; Mo132 4.37 8.53 15.45; F133 5.19 10.08 16.10; F135 5.33 7.69 16.76; F136 3.30 9.73 14.21; F137 2.69 8.60 16.19; H138 5.30 9.04 14.11"}, "notes_on_the_results": {"doubts": ["The surface after the step isn't the equation's product, since Mo132–H138 parted again as it relaxed."]}}], "rates": {"about": "Rates are by transition-state theory, from each named method's energies on r²SCAN+rVV10's structures, with a value for each temperature. The spread is the range of the methods' logarithms. rev-vdW-DF2 and optB88-vdW are close kin, so their agreement shows little. Gases are ideal, with their translation, rigid rotation, symmetry number and spin. Calculated vibrations are r²SCAN+rVV10's harmonic ones, of the whole molecule and of the surface's light atoms that it engages. A small imaginary one counts as real, and any under 50 cm⁻¹ is raised to that. Every site is taken to cover 0.2 nm², to match the calculated one, to ignore its neighbours and to trap each molecule that strikes it while it's empty. Desorption follows from that by detailed balance. “At once” marks a constant over kT/h, about 10¹³ s⁻¹, where this theory fails and no spread is given. A reaction's rate is how fast an unreacted site is converted for good, if that were its only reaction. A product can fall back until its by-product leaves, or until a further step uses it up, which is assumed to take a second. Only the time that a site spends unreacted is counted, so a rate can exceed that step's. The rate includes the wait for a molecule, so it can't exceed the collisions, and methods that all reach that limit may still differ on the barrier. Tunnelling, other conformers and a weakly bound molecule's free gliding are left out, so the spread isn't the whole error. These are single steps on an ideal face, and not rates of growth.", "celsius": [150, 250, 350, 450], "gas_pressure_Pa": 10, "log10_collisions_with_a_site_per_second": [5.3, 5.2, 5.2, 5.1], "the_whole_molecule": {"vibrations": "calculated", "entropy_of_adsorption_J_per_mol_K_at_250_C_and_1_bar": -90, "desorption": {"log10_rate_constant_per_second": {"r²SCAN+rVV10": [12.9, "at once", "at once", "at once"], "rev-vdW-DF2": ["at once", "at once", "at once", "at once"], "optB88-vdW": ["at once", "at once", "at once", "at once"]}}, "log10_share_of_sites_taken_if_it_did_not_react": {"r²SCAN+rVV10": [-7.6, -7.8, -8.0, -8.0], "rev-vdW-DF2": [-8.0, -8.1, -8.2, -8.3], "optB88-vdW": [-7.8, -8.0, -8.1, -8.1], "spread": [0.4, 0.3, 0.2, 0.3]}}, "reactions": [{"equation": "MoF₅* + H₂ → MoHF₄* + HF", "vibrations": "calculated", "over_its_transition_state_from_the_bound_molecule": {"log10_prefactor_per_second_at_250_C": 11.1, "arrhenius_activation_energy_eV_at_250_C": {"r²SCAN+rVV10": 1.43, "rev-vdW-DF2": 1.21, "optB88-vdW": 1.3}, "log10_rate_constant_per_second": {"r²SCAN+rVV10": [-5.9, -2.7, -0.5, 1.1], "rev-vdW-DF2": [-3.4, -0.6, 1.3, 2.6], "optB88-vdW": [-4.4, -1.4, 0.6, 2.0], "spread": [2.5, 2.1, 1.8, 1.5]}}, "log10_reverse_rate_constant_per_second": {"r²SCAN+rVV10": [12.9, 12.9, 12.9, 12.9], "rev-vdW-DF2": ["at once", "at once", 13.0, 13.0], "optB88-vdW": ["at once", "at once", 13.0, 13.0], "spread": [null, null, 0.1, 0.1]}, "desorption_of_its_by_product": "at once", "log10_chance_that_a_colliding_molecule_reacts_before_it_leaves": {"r²SCAN+rVV10": [-18.8, -15.7, -13.6, -12.1], "rev-vdW-DF2": [-16.8, -14.0, -12.1, -10.8], "optB88-vdW": [-17.6, -14.6, -12.6, -11.2], "spread": [2.0, 1.7, 1.5, 1.3]}, "log10_rate_per_site_per_second": {"r²SCAN+rVV10": [-13.5, -10.5, -8.4, -6.9], "rev-vdW-DF2": [-11.5, -8.7, -6.9, -5.6], "optB88-vdW": [-12.3, -9.4, -7.5, -6.1], "spread": [2.0, 1.8, 1.5, 1.3]}}]}, "notes_on_the_results": {"doubts": ["This is one patch of 1.6 nm², whose sites differ from each other and from other patches', and it has many forms of much the same energy. Its thickness and oxygen content were set, and not calculated. In r²SCAN+rVV10 some of its Ru have weak moments, which weren't checked against a measurement."]}, "run_times": ["r²SCAN+rVV10 relaxation, with the learned potential PET-MAD choosing the steps (137 atoms): 5,537 s on 16 vCPUs (Intel Xeon).", "r²SCAN+rVV10 single point, with a search for lower electronic states, 14 runs (137 to 139 atoms): 1,516 to 5,896 s each on 16 vCPUs (AMD EPYC, Intel Xeon).", "r²SCAN+rVV10 relaxation of a molecule in the DFT code, with the learned potential PET-MAD choosing the steps, 2 runs (2 atoms): 11 to 16 s each on 8 vCPUs (AMD EPYC).", "r²SCAN+rVV10 single point of a molecule in the DFT code, with a search for lower electronic states, 2 runs (2 atoms): 14 to 16 s each on 8 vCPUs (AMD EPYC).", "search for the step's paths with the learned potential PET-MAD and D3(BJ) (139 atoms): 2,750 s on 16 vCPUs (AMD EPYC).", "a run of the DFT code that needed more memory, 15 runs (137 to 139 atoms): 1,424 to 5,524 s each on 16 vCPUs (AMD EPYC, Intel Xeon).", "r²SCAN+rVV10 relaxation, with the learned potential PET-MAD choosing the steps, 7 runs (137 to 139 atoms): 1,194 to 2,013 s each on 32 vCPUs (AMD EPYC, Intel Xeon).", "r²SCAN+rVV10 search for saddles and their ends in the DFT code, with the learned potential PET-MAD choosing the steps, 2 runs (139 atoms): 6,483 to 30,022 s each on 32 vCPUs (Intel Xeon).", "search for the lowest product with the learned potential PET-MAD and D3(BJ) (139 atoms): 629 s on 16 vCPUs (AMD EPYC).", "rev-vdW-DF2 single point, with a search for lower electronic states, 2 runs (137 atoms): 499 to 897 s each on 16 vCPUs (AMD EPYC).", "optB88-vdW single point, with a search for lower electronic states, 2 runs (137 atoms): 1,600 to 2,072 s each on 16 vCPUs (Intel Xeon).", "RPBE single point, with a search for lower electronic states, 2 runs (137 atoms): 695 to 1,789 s each on 16 vCPUs (AMD EPYC, Intel Xeon).", "rev-vdW-DF2 single point of a molecule in the DFT code, with a search for lower electronic states, 2 runs (2 atoms): 11 to 30 s each on 8 vCPUs (AMD EPYC, Intel Xeon).", "optB88-vdW single point of a molecule in the DFT code, with a search for lower electronic states, 2 runs (2 atoms): 9 to 30 s each on 8 vCPUs (AMD EPYC, Intel Xeon).", "RPBE single point of a molecule in the DFT code, with a search for lower electronic states, 2 runs (2 atoms): 6 to 18 s each on 8 vCPUs (AMD EPYC, Intel Xeon).", "rev-vdW-DF2 single points on 5 structures in the DFT code, with a search for lower electronic states (139 atoms): 8,106 s on 16 vCPUs (Intel Xeon).", "optB88-vdW single points on 5 structures in the DFT code, with a search for lower electronic states (139 atoms): 3,489 s on 16 vCPUs (Intel Xeon).", "RPBE single points on 5 structures in the DFT code, with a search for lower electronic states (139 atoms): 4,719 s on 16 vCPUs (AMD EPYC).", "r²SCAN+rVV10 force constants by finite differences in the DFT code, 6 runs (137 to 139 atoms): 1,151 to 2,344 s each on 32 vCPUs (AMD EPYC, Intel Xeon).", "r²SCAN+rVV10 force constants by finite differences in the DFT code, 2 runs (2 atoms): 23 to 45 s each on 8 vCPUs (AMD EPYC, Intel Xeon)."]}